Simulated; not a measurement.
{"formula": "BaPt4As6", "space_group": "C2/c", "property": "phonon spectrum", "method": {"name": "harmonic phonons by finite displacements in r²SCAN", "program": "The DFT code for the forces and phonopy 4.13 for the interpolation, with our own scripts for the force constants and sums", "known_error": "In our tests of r²SCAN on insulators without moments, the highest optical frequency at Γ, without any longitudinal shift, was typically 1.3% from the measured one (91 crystals) and the entropy at 298 K 1.2% (62), with nine in ten within about 6 and 4%, but one soft polar mode was 30% too low."}, "notes": ["The force constants are from frozen waves at 6 distinct wavevectors, on a superlattice that is at least 12 Å across.", "The LO–TO splitting is from Born charges and ε∞ found by perturbation theory with r²SCAN.", "The sums over the modes are given whether or not the crystal survives to each temperature, and leave out anharmonicity and thermal expansion.", "An instability between the calculated wavevectors could be missed, as could a weak one to a uniform strain.", "The Debye temperature is that of a Debye spectrum with the same mean frequency, and can lie far from the usual one, which rests on the sound waves.", "The dispersion's lines are in the reciprocal axes of the conventional cell, and run from Γ up to the wave that doubles the primitive cell. A point with * is interpolated, which is least sure for the lowest branches, and can make a real mode imaginary. At ζ = 0 the longitudinal modes have their shift for that direction.", "Wavevectors q are in the reciprocal axes of the conventional cell.", "The values leave out spin–orbit coupling."], "caution": "The crystal's structure or ground state is in some doubt; see the notes after the results.", "values": {"has_imaginary_modes": false, "highest_frequency_cm-1": 284, "optical_frequencies_at_gamma_cm-1": [46, 49, 51, 56, 63, 63, 79, 81, 86, 88, 91, 96, 101, 103, 109, 112, 117, 122, 125, 126, 129, 132, 133, 137, 138, 141, 142, 162, 164, 168, 172, 178, 178, 199, 200, 204, 207, 207, 211, 211, 211, 215, 219, 226, 228, 230, 230, 234, 235, 238, 239, 241, 243, 245, 246, 253, 258, 262, 267, 267, 270, 277, 277], "frequencies_at_zone_boundary_cm-1": {"q = (0, 0, 1/2)": [27, 27, 30, 30, 55, 55, 63, 63, 71, 71, 80, 80, 85, 85, 100, 100, 101, 101, 115, 115, 128, 128, 130, 130, 131, 131, 137, 137, 142, 142, 165, 165, 172, 172, 177, 177, 200, 200, 204, 204, 209, 209, 212, 212, 216, 216, 228, 228, 230, 230, 235, 235, 240, 240, 243, 243, 245, 245, 260, 260, 263, 263, 268, 268, 277, 277], "q = (1/2, 1/2, 0)": [46, 52, 55, 56, 64, 77, 79, 80, 84, 86, 91, 94, 97, 99, 99, 102, 105, 114, 115, 116, 119, 122, 122, 125, 125, 128, 135, 137, 137, 138, 148, 155, 155, 161, 165, 165, 198, 203, 203, 206, 208, 210, 213, 216, 219, 220, 223, 227, 227, 231, 233, 234, 237, 240, 242, 243, 246, 253, 256, 260, 263, 271, 275, 277, 278, 280], "q = (1, 0, 0)": [50, 78, 78, 79, 83, 87, 87, 87, 89, 92, 95, 98, 99, 100, 101, 102, 102, 107, 109, 112, 117, 119, 123, 123, 129, 136, 136, 140, 141, 142, 142, 145, 147, 147, 150, 158, 191, 193, 200, 204, 208, 217, 217, 220, 220, 222, 223, 223, 227, 228, 235, 240, 241, 242, 247, 248, 249, 252, 255, 256, 270, 275, 281, 281, 283, 284], "q = (1/2, 1/2, 1/2)": [57, 59, 60, 61, 67, 68, 77, 78, 84, 85, 88, 90, 96, 96, 102, 103, 112, 114, 114, 117, 118, 119, 119, 121, 128, 130, 132, 134, 138, 139, 153, 156, 158, 159, 162, 164, 200, 200, 205, 206, 207, 210, 212, 216, 219, 222, 224, 227, 228, 233, 233, 233, 235, 240, 241, 244, 246, 253, 259, 260, 267, 267, 275, 276, 278, 280], "q = (1, 0, 1/2)": [61, 61, 83, 83, 84, 84, 89, 89, 91, 91, 95, 95, 98, 98, 100, 100, 103, 103, 113, 113, 120, 120, 124, 124, 130, 130, 138, 138, 140, 140, 146, 146, 148, 148, 153, 153, 194, 194, 197, 197, 214, 214, 218, 218, 222, 222, 224, 224, 228, 228, 236, 236, 240, 240, 248, 248, 252, 252, 255, 255, 273, 273, 281, 281, 283, 283]}, "dispersion_cm-1": {"(ζ, 0, 0)": {"ζ = 0": [0, 0, 0, 47, 49, 51, 56, 63, 63, 79, 81, 86, 88, 91, 96, 101, 103, 109, 112, 117, 122, 126, 126, 129, 133, 133, 137, 138, 141, 147, 162, 164, 168, 177, 178, 180, 199, 200, 205, 207, 207, 211, 211, 211, 217, 219, 226, 228, 230, 231, 234, 235, 238, 239, 241, 243, 245, 246, 253, 258, 262, 267, 267, 270, 277, 277], "ζ = 1/2*": [40, 52, 58, 62, 70, 76, 76, 77, 78, 83, 89, 89, 97, 97, 98, 99, 99, 108, 113, 120, 120, 122, 124, 125, 128, 131, 135, 138, 139, 142, 151, 154, 158, 164, 165, 166, 196, 198, 203, 209, 210, 212, 214, 214, 218, 218, 225, 226, 229, 231, 237, 238, 238, 239, 242, 243, 248, 249, 257, 261, 263, 271, 275, 276, 279, 280], "ζ = 1": [50, 78, 78, 79, 83, 87, 87, 87, 89, 92, 95, 98, 99, 100, 101, 102, 102, 107, 109, 112, 117, 119, 123, 123, 129, 136, 136, 140, 141, 142, 142, 145, 147, 147, 150, 158, 191, 193, 200, 204, 208, 217, 217, 220, 220, 222, 223, 223, 227, 228, 235, 240, 241, 242, 247, 248, 249, 252, 255, 256, 270, 275, 281, 281, 283, 284]}, "(0, ζ, 0)": {"ζ = 0": [0, 0, 0, 46, 49, 51, 56, 63, 63, 79, 81, 86, 88, 91, 96, 101, 103, 109, 112, 117, 122, 125, 126, 130, 132, 134, 138, 138, 141, 142, 162, 164, 172, 173, 178, 178, 199, 200, 204, 207, 207, 211, 211, 212, 215, 219, 226, 228, 230, 230, 234, 235, 239, 239, 241, 243, 246, 248, 253, 258, 262, 267, 267, 270, 277, 277], "ζ = 1/2*": [38, 57, 62, 68, 71, 76, 76, 78, 83, 84, 86, 87, 89, 97, 98, 100, 104, 106, 107, 114, 122, 126, 128, 130, 130, 132, 134, 134, 136, 136, 151, 156, 158, 162, 164, 166, 198, 200, 204, 205, 206, 209, 215, 219, 219, 221, 224, 226, 228, 231, 232, 235, 238, 242, 243, 244, 247, 249, 257, 259, 263, 271, 275, 276, 279, 280], "ζ = 1": [50, 78, 78, 79, 83, 87, 87, 87, 89, 92, 95, 98, 99, 100, 101, 102, 102, 107, 109, 112, 117, 119, 123, 123, 129, 136, 136, 140, 141, 142, 142, 145, 147, 147, 150, 158, 191, 193, 200, 204, 208, 217, 217, 220, 220, 222, 223, 223, 227, 228, 235, 240, 241, 242, 247, 248, 249, 252, 255, 256, 270, 275, 281, 281, 283, 284]}, "(0, 0, ζ)": {"ζ = 0": [0, 0, 0, 47, 49, 51, 56, 63, 63, 79, 81, 87, 88, 91, 96, 101, 103, 109, 112, 120, 122, 126, 126, 129, 133, 133, 137, 138, 141, 142, 162, 164, 168, 172, 178, 182, 199, 200, 204, 207, 207, 211, 211, 211, 215, 219, 226, 228, 230, 230, 234, 238, 238, 239, 243, 243, 245, 246, 253, 258, 262, 267, 267, 270, 277, 277], "ζ = 1/4*": [14, 15, 32, 41, 43, 53, 56, 66, 69, 76, 80, 85, 87, 91, 94, 97, 104, 107, 112, 118, 126, 128, 128, 131, 132, 132, 136, 138, 141, 142, 164, 165, 169, 172, 177, 180, 199, 201, 204, 207, 208, 210, 211, 212, 214, 219, 226, 228, 230, 230, 234, 236, 239, 240, 243, 243, 245, 246, 256, 260, 263, 265, 268, 269, 277, 277], "ζ = 1/2": [27, 27, 30, 30, 55, 55, 63, 63, 71, 71, 80, 80, 85, 85, 100, 100, 101, 101, 115, 115, 128, 128, 130, 130, 131, 131, 137, 137, 142, 142, 165, 165, 172, 172, 177, 177, 200, 200, 204, 204, 209, 209, 212, 212, 216, 216, 228, 228, 230, 230, 235, 235, 240, 240, 243, 243, 245, 245, 260, 260, 263, 263, 268, 268, 277, 277]}}, "density_of_states": {"bin_width_cm-1": 20, "percent_of_modes": [0, 1, 3, 7, 11, 8, 13, 6, 4, 2, 11, 12, 10, 8, 1]}, "mean_frequency_cm-1": 167, "mean_frequency_by_element_cm-1": {"Ba": 93, "Pt": 125, "As": 208}, "debye_temperature_of_the_mean_frequency_K": 321, "widest_gap_cm-1": 9, "branch_groups": [{"branches": 36, "range_cm-1": [0, 182], "kinetic_energy_percent": {"Pt": 57, "As": 26, "Ba": 16}}, {"branches": 30, "range_cm-1": [191, 284], "kinetic_energy_percent": {"As": 89, "Pt": 11}}], "zero_point_energy_meV_per_atom": 31.1, "vibrational_free_energy_meV_per_atom": {"50 K": 31, "100 K": 27, "200 K": 8, "298 K": -22, "600 K": -157, "1000 K": -395}, "vibrational_entropy_J_per_K_mol_atoms": {"50 K": 3.5, "100 K": 11.4, "200 K": 24.7, "298 K": 33.7, "600 K": 50.6, "1000 K": 63.2}, "isochoric_heat_capacity_J_per_K_mol_atoms": {"50 K": 7.2, "100 K": 15.7, "200 K": 21.8, "298 K": 23.4, "600 K": 24.6, "1000 K": 24.8}, "isochoric_specific_heat_at_298_K_J_per_g_K": 0.189, "mean_on_site_force_constant_N_per_m": {"Ba": 79, "Pt": 208, "As": 206}, "rms_displacement_along_one_axis_at_298_K_Å": {"Ba": 0.095, "Pt": 0.065, "As": 0.066}, "rms_displacement_along_one_axis_at_0_K_Å": {"Ba": 0.039, "Pt": 0.029, "As": 0.035}, "rms_displacement_by_axis_at_298_K_Å": {"Ba": {"a": 0.075, "b": 0.098, "c": 0.109}, "Pt": {"a": 0.066, "b": 0.064, "c": 0.065}, "As": {"a": 0.066, "b": 0.065, "c": 0.065}}}, "structure": {"cell": {"a": 8.756, "b": 8.383, "c": 12.067, "beta": 90.7}, "sites": [["Ba", "4e", 0, 0.1029, 0.25], ["Pt", "4a", 0, 0, 0], ["Pt", "4b", 0, 0.5, 0], ["Pt", "8f", 0.2144, 0.2071, 0.7503], ["As", "8f", 0.1143, 0.4787, 0.6916], ["As", "8f", 0.1319, 0.2461, 0.9458], ["As", "8f", 0.2496, 0.3722, 0.4447]], "relaxed_in": "r²SCAN", "starting_structure": "a calculated one from the Materials Project"}, "ground_state": {"method": "r²SCAN", "program": "dft", "energy_above_hull_meV_per_atom": 0, "magnetic_order": "none"}, "notes_on_the_results": {"notes": ["The optical frequencies at Γ are without the shift of the longitudinal modes, which takes none above the highest.", "The zone's boundary is listed only where a wave doubles the cell. The softest mode there has 54% of its kinetic energy on Pt, 30% on As and 16% on Ba, and moves the atoms mostly along b. Ba moves furthest.", "The remaining notes are on the crystal's structure and ground state.", "In r²SCAN, a gap as narrow as this crystal's is often half the real one, or less."]}, "run_times": {"this_property": ["r²SCAN single point, 161 runs: from 31 s (22 atoms, 128 k-points) to 5.1 min (44 atoms, 64 k-points) on 16 vCPUs, summing to 4.8 h.", "r²SCAN DFPT permittivity and Born charges with their ground state (22 atoms, 96 k-points, further k-points of its own for the field's response): 7.9 min on 16 vCPUs (Intel Xeon).", "phonopy, phonon spectrum and thermal properties from given force constants (22 atoms): 4 s on 4 vCPUs (AMD EPYC).", "phonopy, phonon density of states from given force constants (22 atoms): 3 s on 4 vCPUs (AMD EPYC).", "phonopy, phonon dispersion from given force constants (22 atoms): 1 s on 4 vCPUs (AMD EPYC).", "Together these used 79 vCPU-hours."]}}